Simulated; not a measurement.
{"formula": "Ba2Pd3AgGa4", "space_group": "P-4m2", "property": "orbital make-up of the electronic states", "method": {"name": "r²SCAN, with Löwdin's projections of the states", "program": "our DFT code", "known_error": "In our tests on 61 crystals, our DFT code and VASP agreed within 0.05 eV on a centre and 1 point on a share nine times in ten, but another choice of orbitals often changes a share by 10 to 60% of itself, and typically moves a centre by 0.1 eV, or by 0.3 for an early metal's d and 0.7 for a metal's p."}, "notes": ["Our DFT code projects the states on free atoms' orbitals, made orthogonal by Löwdin's method, and our own script averages over energy, so counts and shares are approximate.", "A shell's centre is the mean energy of the middle 80% of its filled states, over all its element's atoms, and its marks are the means around their 10% and 90% points. Its count includes its share of the bonds, so a formally empty shell has one too.", "Energies are from the Fermi level, and states are counted down to −12 eV, or −17 for Ba 5p, Ga 4s and Ga 4p. A shell may have gaps between its marks, so its centre is a mean and needn't be a level. Weight in a distant band can pull a mark far out, and the centre too.", "Densities of states are of both spins, and are converged to about 5%, except beside narrow peaks and in dips. Those at the Fermi level are averaged over about 0.1 eV, so beside a steep edge they take in its tail.", "The rest of the states lies in shells that aren't named, such as most elements' outer s, or in no orbital, as between the atoms. Most metals' empty p shells aren't projected on, so their neighbours' counts and shares take in part of that weight.", "The empty d shell of Ba is projected on for the shares, and not for the counts.", "The d shell of Ba is wide enough to take in part of the neighbours' states, so its weight at the Fermi level can be too high.", "These states are calculated without spin–orbit coupling, which would split Ba 5p."], "values": {"filled_shells": {"Ba 5p": {"electrons_per_atom": 5.9, "centre_eV": -13.43, "lower_mark_eV": -13.6, "upper_mark_eV": -12.3}, "Pd 4d": {"electrons_per_atom": 9.4, "centre_eV": -3.13, "lower_mark_eV": -4.2, "upper_mark_eV": -2.1}, "Ag 4d": {"electrons_per_atom": 9.7, "centre_eV": -5.33, "lower_mark_eV": -6.2, "upper_mark_eV": -4.4}, "Ga 4s": {"electrons_per_atom": 1.4, "centre_eV": -6.15, "lower_mark_eV": -7.8, "upper_mark_eV": -1.4}, "Ga 4p": {"electrons_per_atom": 2.2, "centre_eV": -2.49, "lower_mark_eV": -6.8, "upper_mark_eV": -0.3}}, "states_at_the_fermi_level_per_eV_per_atom": 0.54, "mean_states_per_eV_per_atom_in_ranges_from_the_fermi_level": {"−1.5 to 0 eV": 0.44, "−0.3 to 0 eV": 0.56, "0 to 0.3 eV": 0.53, "0 to 1.5 eV": 0.5}, "shares_at_the_fermi_level_percent": {"Ga 4p": 53, "Ba 5d": 22, "Pd 4d": 12, "Ga 4s": 4, "Ag 4d": 1, "the rest": 8}, "states_at_the_fermi_level_per_eV_per_atom_of_its_element": {"Ba 5d": 0.59, "Pd 4d": 0.22, "Ag 4d": 0.068, "Ga 4s": 0.059, "Ga 4p": 0.71}}, "structure": {"cell": {"a": 4.592, "c": 10.306}, "sites": [["Ba", "2g", 0, 0.5, 0.2494], ["Pd", "1a", 0, 0, 0], ["Pd", "2g", 0, 0.5, 0.6211], ["Ag", "1b", 0.5, 0.5, 0], ["Ga", "1c", 0.5, 0.5, 0.5], ["Ga", "1d", 0, 0, 0.5], ["Ga", "2g", 0, 0.5, 0.8783]], "relaxed_in": "r²SCAN", "starting_structure": "a calculated one from the Alexandria database"}, "ground_state": {"method": "r²SCAN", "program": "our DFT code", "energy_above_hull_meV_per_atom": 53, "magnetic_order": "none"}, "notes_on_the_results": {"notes": ["Within 1.5 eV of the Fermi level the density of states, per eV and atom and averaged over about 0.1 eV, is highest (0.63) at +0.40 eV. Within 1.5 eV of the Fermi level it is lowest (0.33) at −1.15 eV."]}, "run_times": {"this_property": ["Our DFT code, r²SCAN single point with density of states, 2 runs (10 atoms, 256 k-points, 1,372-point k-mesh for the density of states): 24 to 28 s each on 16 vCPUs (AMD EPYC).", "Of these, the runs added for the analysis of the shells (methods run: r²SCAN) used 6.4 vCPU-minutes.", "Of these, the runs added for the analysis of the Fermi level (methods run: r²SCAN) used 7.5 vCPU-minutes.", "A calculation may also rest on runs that weren't added for it."]}}